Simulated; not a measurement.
{"property": "hyperfine couplings of a paramagnetic defect, as ESR and ENDOR would see them", "host": "bixbyite In₂O₃", "formula": "In2O3", "defect": "C on a site of O next to a vacancy of O", "symbol": "C_O–v_O", "charge": 1, "spin_S": "1/2", "method": "Every coupling is calculated by DFT, and not measured, in the plane-wave PAW program VASP 6.6.1 (a patched build), with the tensors as in Szász, Hornos, Marsman and Gali (Phys. Rev. B 88, 075202). Each is under its method's name: the screened hybrid HSE06; DD-PBE0, an unscreened hybrid with a share of 1/ε∞ = 0.232 of exact exchange (with ε∞ from r²SCAN in our DFT code); the meta-GGA r²SCAN; or the GGA PBEsol. With less exact exchange a trapped carrier tends to spread further. The cell has 160 sites, on r²SCAN's lattice from our DFT code, with one mean-value k-point, a cutoff of 400 eV and the PAW files C, In_d and O. The starting structure and the spin came from an earlier search over sites, shapes and spins, in r²SCAN and HSE06 in our DFT code. HSE06 relaxed it at that spin, aiming at forces under 0.05 eV/Å. Each method was then made self-consistent at that one structure and spin, from HSE06's orbitals. To show the one k-point's error, which is probably smaller in the hybrids, PBEsol was also run on a 2×2×2 Monkhorst–Pack mesh. The contact term includes VASP's perturbative term for the core's polarisation at C and O, which VASP finds with a GGA's potential in every method. It leaves out the frozen core's polarisation at In. The calculation is scalar-relativistic, with no spin–orbit coupling, and so has no g shift and no orbital term. It has no vibrations either. Nuclear spins, moments and abundances are from EasySpin's table, after Stone (IAEA INDC(NDS)-0658 and 0650).", "lab_check": "For nuclei other than transition-metal guests' own, the method passed its check against 73 measured couplings of 45 centres: HSE06's median error in a coupling's size was 7%, with 65 within 30%. DD-PBE0's was 7%, r²SCAN's 10% and PBEsol's 19%. HSE06's median error in 16 measured quadrupole couplings' sizes was 8%, and 58 of 71 centres had the point group of their source's model. Signs weren't checked, and many of the measured values were read from abstracts or from others' tables. Another 8 measured centres have no finished calculation.", "known_error": "In tests in HSE06 on a few centres, the largest coupling of the atom with the most spin changed by up to 7% in a cell twice as large (5 centres, in SiC, AlN, Si₃N₄ and HfO₂), by up to 3% with a higher cutoff and finer grids (9 centres), and by under 1% when relaxed further (10). In the first two of those tests, weaker couplings changed by up to 11% and 6%. All of those were at the Γ point. For five more centres in smaller cells of InGaZnO₄, In₂O₃ and ZnO, three of them at a mean-value point, the higher cutoff and finer grids changed none by over 4%. In narrower gaps the spin reaches further, and the errors are larger: for Se⁺ in Si, in PBEsol, 512 sites on a mesh changed the nearest Si's coupling by about 20%, and a weaker one by over a factor of two. Each PAW file was tested on a few small radicals or free ions, against all-electron X2C in PySCF in the same functional, with the coupling's operator by our own code. Each isotope below has VASP's error in a for the worst test with s-like spin, and for the worst with pure p or d spin, whose a comes from polarisation alone, where there was such a test. Those errors are percentages of the all-electron HSE06 value, and a positive one lies on the side away from zero. With p or d spin, much of r²SCAN's and PBEsol's difference from HSE06 in a is this error in the core's treatment, so b and the atoms' spins compare the functionals more fairly. The field gradients weren't tested in that way. Quadrupole couplings of B, Zn, Ga, Ge and In may be somewhat off. Searching 61 defects again, with three times the random moves, found a lower state at 7 of their 183 stable charges (4%).", "definitions": "Couplings are for H = S·A·I, with the state's whole spin S, and include the sign of the isotope's magnetic moment. The isotropic part a is the contact term. The axial part b is half of the dipolar principal value of largest size, so an axial tensor has a + 2b along its axis and a − b across it. At g = 2, 28.0 MHz splits a line by 1 mT. Vzz is the electric field gradient's principal value of largest size, and η is |Vxx − Vyy|/|Vzz|. In the methods other than HSE06, b and Vzz are from the principal values whose axes lie nearest to HSE06's. An atom's spin is the net spin, in electrons, of all the space that is nearer to it than to any other atom, so a vacancy's is shared among its neighbours. The parts by angular momentum are those within its PAW sphere, which misses much of a diffuse orbital and can take in some of a neighbour's. Places are in Å from the defect's middle. They and the axes are in the Cartesian frame of the primitive cell below. A small v is a vacancy.", "notes": ["In the search this charge was never the lowest, at any Fermi level in the gap, so it would be seen only out of equilibrium, as after light or irradiation."], "structure_in_HSE06": {"in_words": "One C lies on a 4-fold site of O, with 4 In at 2.11 to 2.45 Å. A 4-fold site of O is empty, 2.64 Å from the C.", "atoms_as_element_x_y_z_spin": ["C 0.26 1.28 0.22 0.74", "In -1.26 0.28 1.29 -0.01", "In 1.08 0.24 -1.44 -0.01", "In 1.30 3.01 1.12 0.01", "In -1.29 -2.47 -1.90 0.00", "In -1.25 2.71 -1.09 0.06", "In 1.52 -2.15 1.31 0.00", "O 0.21 -1.22 -2.76 0.00", "O 2.44 -0.96 -0.24 0.01", "O -2.06 -3.36 -0.20 0.00", "O 0.19 -0.93 2.52 0.01", "O -2.61 1.16 -0.31 0.05", "O 2.47 1.46 2.12 0.04", "O -0.26 1.63 -2.67 0.05", "O 0.10 4.27 -0.32 0.03"]}, "spin_on_all_atoms_by_element": {"HSE06": {"C": 0.74, "In": 0.05, "O": 0.21}, "DD-PBE0": {"C": 0.73, "In": 0.05, "O": 0.21}, "r²SCAN": {"C": 0.73, "In": 0.05, "O": 0.23}, "PBEsol": {"C": 0.66, "In": 0.06, "O": 0.28}, "PBEsol on the mesh": {"C": 0.66, "In": 0.06, "O": 0.28}}, "isotopes": {"¹³C": {"I": "1/2", "γ/2π_MHz/T": 10.708, "natural_abundance_percent": 1.07, "tests_on_radicals": {"with s-like spin": {"all_electron_a_in_HSE06_MHz": 288, "VASP's_error_percent": {"HSE06": 1, "r²SCAN": 9, "PBEsol": 5}}, "with pure p spin": {"all_electron_a_in_HSE06_MHz": 83.2, "VASP's_error_percent": {"HSE06": 5, "r²SCAN": 40, "PBEsol": 19}}, "VASP's_error_in_b_in_HSE06_percent": 3}}, "¹¹⁵In": {"I": "9/2", "γ/2π_MHz/T": 9.386, "Q_barn": 0.77, "natural_abundance_percent": 95.71, "tests_on_radicals": {"with s-like spin": {"all_electron_a_in_HSE06_MHz": 3007, "VASP's_error_percent": {"HSE06": -3, "r²SCAN": 0, "PBEsol": 1}}, "with pure p spin": {"all_electron_a_in_HSE06_MHz": -489, "VASP's_error_percent": {"HSE06": -3, "r²SCAN": 2, "PBEsol": -2}}, "VASP's_error_in_b_in_HSE06_percent": 0}}, "¹⁷O": {"I": "5/2", "γ/2π_MHz/T": -5.774, "Q_barn": -0.0256, "natural_abundance_percent": 0.038, "tests_on_radicals": {"with s-like spin": {"all_electron_a_in_HSE06_MHz": -275, "VASP's_error_percent": {"HSE06": 3, "r²SCAN": 15, "PBEsol": 6}}, "with pure p spin": {"all_electron_a_in_HSE06_MHz": -58.8, "VASP's_error_percent": {"HSE06": 5, "r²SCAN": 69, "PBEsol": 19}}, "VASP's_error_in_b_in_HSE06_percent": 2}}}, "about_the_shells": "No symmetry was imposed on the runs. The approximate point group has those of the crystal's operations that keep the nearby atoms within 0.07 Å (0.2 Å in a flexible network, if its bonds match), and the main spins and their couplings within 15%, in HSE06 or on a mesh if one was run. Spins and tensors are averaged over it, since the supercell and its k-point often have less symmetry than the defect. Where they split like nuclei by more than that, the group found is too low. A shell is the nuclei of one element that lie about as far from the defect's middle and whose principal values match within about 5% of the largest, by symmetry or by chance. Its values are their mean, and its place, neighbours and axis are those of one of them. Only the defect's own atoms, those with the most spin and the most strongly coupled are given, and none that lies nearly as close to the defect's image in the next cell. The values are for one frozen structure, whose spin can be gathered on fewer atoms than ESR finds. A real centre that hops or tunnels between like distortions shows their average, and one on another of the host's sites may differ.", "approximate_point_group": "C1", "shells": [{"nucleus": "¹³C", "count": 1, "role": "the defect's own and the one with the most spin in HSE06", "place_Å": "0.26 1.28 0.22", "neighbours": "4 In at 2.11 to 2.45 Å", "spin_on_each_atom": {"HSE06": 0.738, "DD-PBE0": 0.735, "r²SCAN": 0.729, "PBEsol": 0.656, "PBEsol on the mesh": 0.658}, "spin_in_its_sphere_in_HSE06": {"s": 0.022, "p": 0.353}, "isotropic_a_MHz": {"HSE06": 65.9, "DD-PBE0": 64.8, "r²SCAN": 139, "PBEsol": 63.5, "PBEsol on the mesh": 63.5}, "core's_part_of_a_in_HSE06_MHz": -72.6, "axial_b_MHz": {"HSE06": 59.7, "DD-PBE0": 59.7, "r²SCAN": 61.0, "PBEsol": 52.8, "PBEsol on the mesh": 52.9}, "principal_values_in_HSE06_MHz": [185, 7.09, 5.29], "axis_of_b_in_HSE06": "0.70 -0.36 0.62"}, {"nucleus": "¹¹⁵In", "count": 1, "place_Å": "-1.25 2.71 -1.09", "from_the_nearest_atom_with_the_most_spin_Å": 2.45, "neighbours": "5 O at 2.12 to 2.23 Å and 1 C at 2.45 Å", "spin_on_each_atom": {"HSE06": 0.057, "DD-PBE0": 0.057, "r²SCAN": 0.052, "PBEsol": 0.053, "PBEsol on the mesh": 0.053}, "spin_in_its_sphere_in_HSE06": {"s": 0.013, "p": 0.023, "d": 0.016}, "isotropic_a_MHz": {"HSE06": 325, "DD-PBE0": 322, "r²SCAN": 270, "PBEsol": 364, "PBEsol on the mesh": 363}, "axial_b_MHz": {"HSE06": 36.7, "DD-PBE0": 36.6, "r²SCAN": 33.8, "PBEsol": 31.0, "PBEsol on the mesh": 31.3}, "principal_values_in_HSE06_MHz": [399, 289, 288], "axis_of_b_in_HSE06": "0.60 -0.55 0.58", "quadrupole_coupling_eQVzz/h_MHz": {"HSE06": 82.8, "DD-PBE0": 82.8, "r²SCAN": 80.5, "PBEsol": 85.0, "PBEsol on the mesh": 85.3}, "η_in_HSE06": 0.85}, {"nucleus": "¹¹⁵In", "count": 1, "place_Å": "-1.26 0.28 1.29", "from_the_nearest_atom_with_the_most_spin_Å": 2.11, "neighbours": "1 C at 2.11 Å and 4 O at 2.11 to 2.26 Å", "spin_on_each_atom": {"HSE06": -0.006, "DD-PBE0": -0.005, "r²SCAN": -0.006, "PBEsol": -0.004, "PBEsol on the mesh": -0.004}, "spin_in_its_sphere_in_HSE06": {"s": -0.012, "p": -0.003, "d": 0.005}, "isotropic_a_MHz": {"HSE06": -323, "DD-PBE0": -317, "r²SCAN": -307, "PBEsol": -292, "PBEsol on the mesh": -291}, "axial_b_MHz": {"HSE06": 4.73, "DD-PBE0": 4.68, "r²SCAN": 4.74, "PBEsol": 3.64, "PBEsol on the mesh": 3.8}, "principal_values_in_HSE06_MHz": [-331, -323, -313], "quadrupole_coupling_eQVzz/h_MHz": {"HSE06": -463, "DD-PBE0": -461, "r²SCAN": -435, "PBEsol": -419, "PBEsol on the mesh": -421}, "η_in_HSE06": 0.51}, {"nucleus": "¹¹⁵In", "count": 1, "place_Å": "1.08 0.24 -1.44", "from_the_nearest_atom_with_the_most_spin_Å": 2.12, "neighbours": "4 O at 2.06 to 2.30 Å and 1 C at 2.12 Å", "spin_on_each_atom": {"HSE06": -0.005, "DD-PBE0": -0.005, "r²SCAN": -0.006, "PBEsol": -0.003, "PBEsol on the mesh": -0.003}, "spin_in_its_sphere_in_HSE06": {"s": -0.01, "p": -0.004, "d": 0.005}, "isotropic_a_MHz": {"HSE06": -285, "DD-PBE0": -280, "r²SCAN": -279, "PBEsol": -260, "PBEsol on the mesh": -261}, "axial_b_MHz": {"HSE06": 4.39, "DD-PBE0": 4.34, "r²SCAN": 4.62, "PBEsol": 3.47, "PBEsol on the mesh": 3.3}, "principal_values_in_HSE06_MHz": [-292, -288, -277], "axis_of_b_in_HSE06": "0.72 -0.23 0.65", "quadrupole_coupling_eQVzz/h_MHz": {"HSE06": -338, "DD-PBE0": -337, "r²SCAN": -321, "PBEsol": -308, "PBEsol on the mesh": -305}, "η_in_HSE06": 0.14}, {"nucleus": "¹¹⁵In", "count": 1, "place_Å": "1.30 3.01 1.12", "from_the_nearest_atom_with_the_most_spin_Å": 2.21, "neighbours": "5 O at 2.18 to 2.26 Å and 1 C at 2.21 Å", "spin_on_each_atom": {"HSE06": 0.006, "DD-PBE0": 0.006, "r²SCAN": 0.005, "PBEsol": 0.008, "PBEsol on the mesh": 0.007}, "spin_in_its_sphere_in_HSE06": {"s": -0.003, "p": 0.002, "d": 0.004}, "isotropic_a_MHz": {"HSE06": -75.8, "DD-PBE0": -73.7, "r²SCAN": -78.7, "PBEsol": -55.6, "PBEsol on the mesh": -59.8}, "axial_b_MHz": {"HSE06": 7.81, "DD-PBE0": 7.81, "r²SCAN": 6.79, "PBEsol": 7.9, "PBEsol on the mesh": 7.3}, "principal_values_in_HSE06_MHz": [-84.4, -82.9, -60.2], "axis_of_b_in_HSE06": "0.17 0.97 0.17", "quadrupole_coupling_eQVzz/h_MHz": {"HSE06": -208, "DD-PBE0": -207, "r²SCAN": -196, "PBEsol": -190, "PBEsol on the mesh": -189}, "η_in_HSE06": 0.65}, {"nucleus": "¹⁷O", "count": 1, "place_Å": "-2.61 1.16 -0.31", "from_the_nearest_atom_with_the_most_spin_Å": 2.92, "neighbours": "4 In at 2.12 to 2.26 Å", "spin_on_each_atom": {"HSE06": 0.049, "DD-PBE0": 0.049, "r²SCAN": 0.051, "PBEsol": 0.059, "PBEsol on the mesh": 0.056}, "spin_in_its_sphere_in_HSE06": {"s": 0.003, "p": 0.041}, "isotropic_a_MHz": {"HSE06": -26.8, "DD-PBE0": -26.6, "r²SCAN": -27.1, "PBEsol": -23.9, "PBEsol on the mesh": -23.3}, "core's_part_of_a_in_HSE06_MHz": 6.56, "axial_b_MHz": {"HSE06": -8.73, "DD-PBE0": -8.78, "r²SCAN": -9.04, "PBEsol": -9.77, "PBEsol on the mesh": -9.3}, "principal_values_in_HSE06_MHz": [-44.2, -18.6, -17.5], "axis_of_b_in_HSE06": "0.95 0.28 -0.15", "quadrupole_coupling_eQVzz/h_MHz": {"HSE06": 1.86, "DD-PBE0": 1.86, "r²SCAN": 1.78, "PBEsol": 1.76, "PBEsol on the mesh": 1.76}, "η_in_HSE06": 0.77}, {"nucleus": "¹⁷O", "count": 1, "place_Å": "-0.26 1.63 -2.67", "from_the_nearest_atom_with_the_most_spin_Å": 2.95, "neighbours": "4 In at 2.15 to 2.30 Å", "spin_on_each_atom": {"HSE06": 0.047, "DD-PBE0": 0.048, "r²SCAN": 0.049, "PBEsol": 0.056, "PBEsol on the mesh": 0.058}, "spin_in_its_sphere_in_HSE06": {"s": 0.003, "p": 0.041}, "isotropic_a_MHz": {"HSE06": -25.5, "DD-PBE0": -25.3, "r²SCAN": -25.6, "PBEsol": -23.0, "PBEsol on the mesh": -22.8}, "core's_part_of_a_in_HSE06_MHz": 6.5, "axial_b_MHz": {"HSE06": -8.5, "DD-PBE0": -8.55, "r²SCAN": -8.8, "PBEsol": -9.3, "PBEsol on the mesh": -9.61}, "principal_values_in_HSE06_MHz": [-42.5, -17.5, -16.5], "axis_of_b_in_HSE06": "-0.13 0.12 0.98", "quadrupole_coupling_eQVzz/h_MHz": {"HSE06": 3.1, "DD-PBE0": 3.1, "r²SCAN": 3.01, "PBEsol": 2.98, "PBEsol on the mesh": 3.01}, "η_in_HSE06": 0.34}, {"nucleus": "¹⁷O", "count": 1, "place_Å": "2.47 1.46 2.12", "from_the_nearest_atom_with_the_most_spin_Å": 2.93, "neighbours": "4 In at 2.16 to 2.21 Å", "spin_on_each_atom": {"HSE06": 0.045, "DD-PBE0": 0.045, "r²SCAN": 0.049, "PBEsol": 0.058, "PBEsol on the mesh": 0.056}, "spin_in_its_sphere_in_HSE06": {"s": 0.003, "p": 0.036}, "isotropic_a_MHz": {"HSE06": -24.6, "DD-PBE0": -24.4, "r²SCAN": -25.9, "PBEsol": -22.1, "PBEsol on the mesh": -21.7}, "core's_part_of_a_in_HSE06_MHz": 5.69, "axial_b_MHz": {"HSE06": -7.13, "DD-PBE0": -7.2, "r²SCAN": -7.92, "PBEsol": -8.86, "PBEsol on the mesh": -8.52}, "principal_values_in_HSE06_MHz": [-38.8, -17.6, -17.3], "axis_of_b_in_HSE06": "0.76 0.00 0.65", "quadrupole_coupling_eQVzz/h_MHz": {"HSE06": 1.11, "DD-PBE0": 1.1, "r²SCAN": 1.01, "PBEsol": 0.83, "PBEsol on the mesh": 0.81}, "η_in_HSE06": 0.32}], "agreement_between_methods": {"about": "Each is against HSE06. The overlap is 1 − Σ|s − s′|/Σ(|s| + |s′|) over all atoms, and is 1 where their spins are the same. The counts and the mean are over the shells above that have a principal value of 5 MHz or more in HSE06, and the mean is of the changes' sizes, in the principal value whose axis lies nearest to that of HSE06's largest. DD-PBE0 has nearly HSE06's share of exact exchange in this host, so their agreement is little test.", "DD-PBE0": {"overlap_of_the_atoms'_spins": 1.0, "shells_with_the_same_sign_of_a": "8 of 8", "same_strongest_shell": true, "mean_change_in_the_largest_principal_value_percent": 1}, "r²SCAN": {"overlap_of_the_atoms'_spins": 0.98, "shells_with_the_same_sign_of_a": "8 of 8", "same_strongest_shell": true, "mean_change_in_the_largest_principal_value_percent": 10}, "PBEsol": {"overlap_of_the_atoms'_spins": 0.92, "shells_with_the_same_sign_of_a": "8 of 8", "same_strongest_shell": true, "mean_change_in_the_largest_principal_value_percent": 8}}, "host_crystal": {"space_group": "Ia-3", "primitive_cell_Å": ["5.0785 5.0785 5.0785", "5.0785 -5.0785 -5.0785", "-5.0785 5.0785 -5.0785"], "supercell_matrix": [[-1, 1, 0], [-1, -1, -2], [-1, -2, -1]], "nearest_image_Å": 14.4}, "run_times": ["a rough start in PBEsol or PBEsol+U, an HSE06 relaxation, and the couplings in HSE06 and then in the three other methods, and in PBEsol on a mesh, in VASP (159 atoms): 9,395 s on 32 vCPUs (AMD EPYC)."]}